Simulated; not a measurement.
{"formula": "MgAu2F8", "space_group": "P2_1/c", "property": "surface energy and band edges", "of": {"face": "(0 1 1)", "termination": "F, with F at 0.63 Å, Au at 1.23 Å, F at 1.83 Å and F at 2.27 Å beneath it as cut"}, "method": {"name": "r²SCAN on a slab, with HSE06 for the band edges that are marked so", "program": "dft", "known_error": "In our tests on ten faces, ionisation energies were on average 0.4 eV off in HSE06 and 0.8 in r²SCAN, and up to 1.1 and 1.7 too low (MgO), and seven faces' affinities 0.3 and 0.4 eV off on average, and up to 0.9 and 1.2; the surface energy is untested."}, "notes": ["The band edges are the crystal's own, and leave out the face's states in the gap.", "The cut isn't flat, but goes round some atoms.", "The cut breaks 3.2 Mg–F (2.01 Å) bonds per nm², for the two new faces together.", "The slab is bare and stoichiometric. A learned potential (PET-OMat) chose its cut and starting positions, from which r²SCAN relaxed it, with its middle held. A reconstruction may have been missed.", "The remaining notes are on the crystal's structure and ground state.", "In our tests on compounds of Rh, Ir, Pd, Pt or Au with oxygen or a halogen, the gap in r²SCAN was typically 30 to 50% narrower than HSE06's, which may itself be too wide.", "With spin–orbit coupling a gap in r²SCAN is usually too narrow, so it needn't be nearer the real one than the gap without."], "caution": "The crystal's structure or ground state is in some doubt; see the notes after the results.", "structure": {"cell": {"a": 5.494, "b": 5.543, "c": 10.694, "beta": 109.55}, "sites": [["Mg", "2a", 0, 0, 0], ["Au", "4e", 0.3715, 0.206, 0.3363], ["F", "4e", 0.0739, 0.0986, 0.19], ["F", "4e", 0.1671, 0.2109, 0.4553], ["F", "4e", 0.3251, 0.6866, 0.521], ["F", "4e", 0.4287, 0.6974, 0.2788]], "relaxed_in": "r²SCAN", "starting_structure": "a measured one from the Crystallography Open Database", "slab": {"atoms": 110, "thickness_A": 24.3, "surface_cell": {"a": 5.49, "b": 11.66, "gamma": 99.5}}}, "values": {"surface_energy_J_per_m2": 0.3, "ionisation_energy_eV": 9.74, "electron_affinity_eV": 7.18, "ionisation_energy_hse06_eV": 10.84, "electron_affinity_hse06_eV": 6.65, "gap_at_face_eV": 1.25, "filled_surface_states_above_valence_top_eV": 1.32, "tensile_surface_stress_averaged_over_directions_N_per_m": 0.1, "outer_atoms_move_out_from_slab_middle_A": {"F": -0.23}}, "ground_state": {"method": "r²SCAN", "program": "dft", "energy_above_hull_meV_per_atom": 0, "magnetic_order": "none"}, "notes_on_the_results": {"notes": ["The values leave out spin–orbit coupling, which takes the crystal's gap from 2.57 to 2.43 eV, and can move both band edges.", "The remaining notes are on the crystal's structure and ground state.", "Learned potentials relaxed some other structures of this formula and put them higher, and DFT didn't calculate them, so one may still be lower."]}, "run_times": {"this_property": ["The learned potential PET-OMat, first guess at the structure, which DFT may not use (22 atoms): 17 s on 4 vCPUs (Intel Xeon).", "The learned potential PET-OMat, screening and relaxations of candidate slabs, 3 runs (at most 128 atoms): from 94 s (1 face) to 8.4 min (14 faces) on 16 vCPUs (Intel Xeon), summing to 12 min.", "r²SCAN relaxation in a fixed cell, 8 runs (cell with vacuum): from 25 s (44 atoms, 9 k-points, 6 steps) to 73 s (110 atoms, 6 k-points, 4 steps) on 16 vCPUs (AMD EPYC), summing to 5.8 min.", "r²SCAN single point, 9 runs (cell with vacuum): from 17 s (66 atoms, 6 k-points) to 63 s (110 atoms, 8 k-points) on 16 vCPUs (AMD EPYC), summing to 4.8 min.", "r²SCAN single point, 6 runs: from 14 s (22 atoms, 40 k-points) to 44 s (44 atoms, 9 k-points, cell with vacuum) on 4 vCPUs (AMD EPYC), summing to 2.9 min.", "r²SCAN single point with band energies, 4 runs (cell with vacuum): from 73 s (66 atoms, 16 k-points, bands at 28 k-points) to 2.4 min (110 atoms, 8 k-points, bands at 22 k-points) on 16 vCPUs (AMD EPYC), summing to 6.4 min.", "r²SCAN single point with band energies, 2 runs (22 atoms, bands at 1 k-point): 11 s (24 k-points) and 14 s (36 k-points) on 4 vCPUs (AMD EPYC).", "HSE06 single point with band energies (22 atoms, 36 k-points, bands at 4 k-points): 41 s on 16 vCPUs (AMD EPYC).", "HSE06 single point, 4 runs (cell with vacuum): from 66 s (44 atoms, 9 k-points) to 2.4 min (66 atoms, 6 k-points) on 16 vCPUs (AMD EPYC), summing to 6.1 min.", "Together these used 9.9 vCPU-hours.", "These runs were for 4 cuts of its faces together."]}}